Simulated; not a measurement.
{"material": "amorphous SiO₂/largely crystalline HfO₂ with an oxide layer of 50% Be and 50% C, at 3.6×10¹⁴ cations/cm²", "family": "thinner and thicker dipole layers between amorphous silica and largely crystalline hafnia", "design": {"dopant": "Be", "codopant": "C", "share": 50, "cations": 4}, "added_cations_1e14_per_cm2": {"Be": 1.81, "C": 1.81}, "method": "Learned potentials made this structure. NEP89 quenched the two films, and PET-MAD relaxed them, and then, with every mass set to 25 u, melted the middle of the stack at 5000 K, held it at 3200 K for 4.5 ps, cooled it to 1400 K in 9 ps and then to 100 K, and relaxed it. r²SCAN at 500 eV (PAW, Γ point, dipole correction) then relaxed it for up to 12 steps, towards 0.12 eV/Å. Atoms tagged 0 stayed where the potentials put them, and those tagged 2 moved as one body. The undoped stacks' and crystalline oxides' values were calculated beforehand in the DFT code, with the same PAW files. A threshold shift is the vacuum step of a blank, which is the same stack with a layer of HfO₂, less this stack's. In trials with C alone, at eight cations a cell, no chain of bonds joined the silica to the hafnia in 12 of 16 cells. The shift of such a cell is that of two separate faces with the oxide between them, and not of a bonded gate stack. About half of the carbon was free CO₂. The blank's layer has as many cations as this one. What HSE06 adds to the blank is taken from a blank with eight. No cell was tested for whether bonds still join the silica to the hafnia.", "check_against_measurements": "At this dose the method failed its check. With La, Al and Y, mean shifts from the blank were 0.165 V off, where predicting no shift gives 0.166, though the three came out in the measured order. From the stack with no layer, which wasn't the check's zero, they were 0.05 V off. The measured values were interpolated or scaled from other doses, and the other elements and quantities are unchecked at this one. No measured shift was compared for Be. No measured shift was compared for C.", "limits": "There is no silicon channel, gate metal or fixed charge, and the layer was put at the interface by hand. The potentials have no explicit long-range electrostatics. PET-MAD's energies favour large dipoles more than r²SCAN's do, so it probably exaggerates differences between layers. The slab's free faces can set its gap. The melt's height is fixed by an assumed volume for each oxide, which the added thickness mostly repeats.", "note": "This is one small glass. Its step scatters from glass to glass by 0.6 to 1.2 V, depending on the layer, so only the mean of many is a prediction. A state's shares are as the DFT code divides it among the atoms, and another division would give other shares.", "zero_of_the_shifts": "The blank only adds HfO₂ to HfO₂, which should shift nothing, yet its vacuum step lies 0.21 ± 0.05 V from that of the stack with no layer, for an unknown cause. So the zero of these shifts is unsure by about that much, and those from the blank were mostly more negative than the measured ones. This layer's mean shift is negative from the blank and positive from the stack with no layer, so the calculation doesn't show which way it moves a threshold.", "threshold_shift_of_all_cells_V": {"mean": -0.078, "standard_error": 0.097, "cells": 120, "mean_from_the_stack_with_no_layer": 0.145}, "r2SCAN": {"vacuum_step_hafnia_less_silica_eV": -2.438, "slab_gap_eV": 3.423, "highest_filled_state_shares": {"O": 0.94, "Si": 0.03, "Hf": 0.0, "Be": 0.02, "C": 0.0}, "lowest_empty_state_shares": {"O": 0.39, "Si": 0.0, "Hf": 0.61, "Be": 0.0, "C": 0.0}, "threshold_shift_V": 1.095, "largest_force_left_eV_per_angstrom": 0.599, "dopants": {"Be": {"effective_coordination_number": 2.59, "oxygen_bond_angstrom": 1.511, "share_of_its_oxygens_on_Si": 0.67, "share_of_its_oxygens_on_Hf": 0.33}, "C": {"effective_coordination_number": 2.45, "oxygen_bond_angstrom": 1.217, "share_of_its_oxygens_on_Si": 0.4, "share_of_its_oxygens_on_Hf": 0.2}}, "Si_O_Si_bridges": 43, "oxygens_on_one_Si": 10, "O_O_bonds": 0}, "structure_from_the_learned_potentials": {"cell_angstrom": [10.5, 10.5, 28.0], "elements": "O O O O O Si Si O Si Si Si O Si Si O O O Si O Si Si O O Si Si Si O O O O O Si O O O O O O O O Si O O O Si O O O O O O O O Si O O O Si Si O Si Si Si O Si O Si O O O O O Hf O O O Hf O Hf O O O O O O O Hf O O O Hf Hf O O O O Hf O O O O O O Hf Hf O Hf O Hf O O Hf O O Hf Hf O O Hf O Hf O Hf O Hf O Hf O O Hf O Hf O O Hf O O O O O O O Hf Hf O O Be O O O C Be C O", "tags": "1010110000001111001011010011000100110011101000010101110010110100101101102112222212121122122122212121111111122221112221122112111222121212212112111111111111", "positions_angstrom": [[10.092, 7.164, 11.302], [6.463, 9.793, 5.454], [8.525, 5.876, 13.066], [7.145, 3.904, 5.834], [6.125, 6.753, 14.232], [9.278, 0.991, 9.172], [5.062, 9.721, 6.292], [4.737, 3.018, 6.378], [2.286, 0.317, 6.371], [1.471, 7.931, 7.64], [6.609, 5.971, 8.727], [3.157, 4.156, 8.108], [1.615, 5.683, 13.569], [9.674, 5.754, 11.876], [2.477, 5.89, 10.051], [0.881, 6.324, 14.883], [5.326, 6.929, 8.352], [5.747, 4.28, 6.569], [2.494, 6.713, 12.611], [3.699, 2.698, 7.567], [2.194, 2.08, 11.569], [5.48, 0.132, 10.478], [3.79, 0.089, 5.735], [2.718, 2.985, 14.537], [8.681, 3.822, 6.402], [6.807, 9.943, 8.721], [9.975, 10.332, 10.162], [3.44, 1.23, 11.092], [4.597, 8.189, 6.182], [6.177, 4.528, 8.12], [0.676, 4.201, 8.746], [4.804, 1.616, 10.314], [8.748, 3.639, 8.022], [8.982, 10.395, 5.514], [0.456, 5.032, 12.631], [6.659, 5.532, 10.307], [1.889, 9.407, 7.083], [8.011, 6.479, 8.006], [9.638, 2.341, 9.937], [7.686, 0.748, 9.175], [2.148, 4.453, 9.382], [4.516, 2.015, 8.786], [5.544, 2.957, 10.904], [9.978, 0.842, 7.731], [9.97, 1.032, 6.115], [5.452, 10.163, 7.831], [8.366, 7.775, 5.692], [2.154, 3.379, 10.628], [2.732, 6.909, 7.388], [1.195, 8.115, 9.201], [0.962, 0.732, 5.507], [1.539, 4.607, 17.415], [4.138, 7.978, 10.828], [3.408, 6.558, 11.238], [9.45, 2.54, 5.755], [2.49, 1.681, 7.245], [4.427, 5.341, 11.536], [7.912, 9.303, 6.032], [5.802, 4.53, 11.306], [6.614, 8.697, 9.784], [9.066, 6.73, 6.746], [7.12, 5.487, 13.807], [4.341, 6.862, 7.043], [4.889, 5.607, 6.138], [5.499, 8.969, 10.954], [9.337, 5.275, 6.064], [9.698, 3.842, 9.341], [6.063, 8.75, 12.388], [0.046, 7.358, 7.076], [2.631, 4.579, 14.209], [9.291, 4.773, 10.597], [7.828, 9.237, 7.666], [9.728, 9.434, 21.006], [9.558, 4.191, 16.794], [7.037, 2.7, 18.069], [0.34, 0.684, 20.727], [7.059, 7.684, 22.097], [5.908, 2.434, 22.537], [4.468, 2.432, 21.017], [3.1, 9.426, 22.479], [9.61, 9.288, 18.874], [0.656, 5.934, 22.542], [4.718, 4.359, 16.997], [5.908, 5.937, 22.537], [5.612, 9.291, 14.902], [9.849, 0.71, 16.985], [7.06, 4.185, 22.102], [3.098, 5.929, 22.49], [4.307, 9.421, 18.897], [0.341, 4.182, 20.73], [9.725, 2.434, 21.009], [3.134, 7.792, 18.356], [3.062, 0.682, 20.532], [5.588, 4.182, 20.721], [3.099, 2.425, 22.496], [3.862, 5.967, 18.938], [9.726, 5.934, 21.005], [6.801, 0.793, 16.582], [0.656, 2.432, 22.546], [1.892, 9.741, 18.027], [9.508, 2.489, 18.862], [1.526, 2.489, 15.551], [0.848, 1.127, 11.36], [5.37, 2.301, 16.714], [0.196, 5.992, 16.704], [7.106, 4.847, 15.324], [0.155, 9.265, 17.234], [5.589, 7.68, 20.711], [4.471, 5.93, 21.016], [3.066, 7.67, 20.531], [8.347, 2.438, 22.474], [8.097, 7.665, 18.328], [4.261, 0.6, 16.858], [6.964, 5.773, 18.129], [1.808, 7.68, 22.116], [1.806, 4.179, 22.122], [8.316, 4.184, 20.518], [2.288, 2.295, 13.133], [5.836, 6.082, 16.37], [8.316, 0.688, 20.517], [7.056, 0.685, 22.1], [9.499, 5.984, 18.82], [3.138, 0.696, 18.48], [8.347, 9.435, 22.467], [3.219, 4.146, 18.372], [4.398, 2.421, 18.759], [8.103, 0.853, 18.201], [3.063, 4.172, 20.538], [0.657, 9.432, 22.544], [4.473, 9.43, 21.008], [6.877, 7.765, 16.726], [1.808, 0.68, 22.118], [1.345, 7.408, 17.564], [0.344, 7.685, 20.722], [8.275, 4.257, 18.409], [5.908, 9.434, 22.53], [8.348, 5.938, 22.469], [1.87, 2.273, 18.402], [8.318, 7.682, 20.515], [7.152, 9.558, 18.419], [4.332, 7.609, 16.804], [5.586, 0.684, 20.715], [0.377, 2.633, 17.142], [5.68, 9.461, 16.758], [6.479, 4.426, 12.765], [2.874, 9.776, 13.716], [0.512, 8.048, 10.521], [9.454, 7.696, 16.747], [0.985, 9.403, 11.443], [4.178, 2.591, 15.098], [0.482, 10.434, 10.999], [5.937, 8.307, 13.807], [1.964, 9.626, 14.383], [1.033, 9.484, 15.084]]}, "structure_after_r2SCAN": {"cell_angstrom": [10.5, 10.5, 28.0], "elements": "O O O O O Si Si O Si Si Si O Si Si O O O Si O Si Si O O Si Si Si O O O O O Si O O O O O O O O Si O O O Si O O O O O O O O Si O O O Si Si O Si Si Si O Si O Si O O O O O Hf O O O Hf O Hf O O O O O O O Hf O O O Hf Hf O O O O Hf O O O O O O Hf Hf O Hf O Hf O O Hf O O Hf Hf O O Hf O Hf O Hf O Hf O Hf O O Hf O Hf O O Hf O O O O O O O Hf Hf O O Be O O O C Be C O", "tags": "1010110000001111001011010011000100110011101000010101110010110100101101102112222212121122122122212121111111122221112221122112111222121212212112111111111111", "positions_angstrom": [[10.072, 7.33, 11.254], [6.463, 9.793, 5.454], [8.652, 5.92, 13.003], [7.145, 3.904, 5.834], [6.579, 7.055, 14.332], [9.279, 1.024, 9.174], [5.062, 9.721, 6.292], [4.737, 3.018, 6.378], [2.286, 0.317, 6.371], [1.471, 7.931, 7.64], [6.609, 5.971, 8.727], [3.157, 4.156, 8.108], [1.763, 6.007, 13.34], [9.765, 5.878, 11.789], [2.437, 5.968, 9.904], [1.152, 6.823, 14.597], [5.326, 6.929, 8.352], [5.747, 4.28, 6.569], [2.537, 7.024, 12.326], [3.699, 2.698, 7.567], [2.211, 2.188, 11.56], [5.461, 0.194, 10.538], [3.79, 0.089, 5.735], [3.164, 3.398, 14.273], [8.681, 3.822, 6.402], [6.807, 9.943, 8.721], [10.029, 10.427, 10.202], [3.384, 1.272, 11.025], [4.597, 8.189, 6.182], [6.177, 4.528, 8.12], [0.676, 4.201, 8.746], [4.787, 1.672, 10.328], [8.748, 3.639, 8.022], [8.982, 10.395, 5.514], [0.591, 5.233, 12.528], [6.716, 5.557, 10.29], [1.889, 9.407, 7.083], [8.011, 6.479, 8.006], [9.619, 2.383, 9.944], [7.69, 0.748, 9.186], [2.143, 4.491, 9.342], [4.516, 2.015, 8.786], [5.498, 3.035, 10.944], [9.978, 0.842, 7.731], [9.97, 1.032, 6.115], [5.452, 10.163, 7.831], [8.366, 7.775, 5.692], [2.174, 3.479, 10.625], [2.732, 6.909, 7.388], [1.213, 8.176, 9.196], [0.962, 0.732, 5.507], [1.966, 5.344, 17.132], [4.103, 8.125, 10.53], [3.415, 6.716, 10.985], [9.45, 2.54, 5.755], [2.49, 1.681, 7.245], [4.398, 5.479, 11.334], [7.912, 9.303, 6.032], [5.764, 4.639, 11.262], [6.648, 8.752, 9.82], [9.066, 6.73, 6.746], [7.258, 5.63, 13.756], [4.341, 6.862, 7.043], [4.889, 5.607, 6.138], [5.444, 9.03, 10.89], [9.337, 5.275, 6.064], [9.7, 3.874, 9.33], [5.835, 8.622, 12.336], [0.046, 7.358, 7.076], [2.84, 4.948, 13.933], [9.353, 4.861, 10.559], [7.828, 9.237, 7.666], [10.285, 10.224, 20.626], [10.013, 4.915, 16.446], [7.522, 3.4, 17.775], [0.898, 1.474, 20.347], [7.616, 8.473, 21.717], [6.465, 3.223, 22.156], [5.026, 3.222, 20.637], [3.657, 10.215, 22.099], [10.162, 10.067, 18.511], [1.213, 6.724, 22.162], [5.028, 4.972, 16.588], [6.466, 6.727, 22.156], [6.477, 9.825, 14.553], [10.399, 1.49, 16.635], [7.617, 4.974, 21.722], [3.656, 6.718, 22.11], [4.83, 10.21, 18.499], [0.898, 4.972, 20.35], [10.282, 3.224, 20.629], [3.594, 8.629, 17.966], [3.62, 1.472, 20.151], [6.145, 4.972, 20.341], [3.656, 3.214, 22.115], [4.5, 6.758, 18.444], [10.284, 6.724, 20.625], [7.47, 1.591, 16.088], [1.213, 3.221, 22.166], [2.466, 10.547, 17.504], [10.041, 3.26, 18.516], [2.284, 2.918, 15.552], [0.828, 1.255, 11.491], [6.079, 3.202, 16.04], [0.603, 6.733, 16.474], [7.24, 4.774, 15.162], [0.663, 10.049, 16.846], [6.147, 8.47, 20.331], [5.028, 6.72, 20.636], [3.623, 8.46, 20.151], [8.904, 3.227, 22.094], [8.595, 8.452, 18.0], [4.931, 1.444, 16.478], [7.427, 6.436, 17.824], [2.365, 8.469, 21.736], [2.363, 4.969, 21.742], [8.873, 4.974, 20.137], [2.486, 2.501, 13.092], [5.992, 6.835, 16.374], [8.873, 1.478, 20.137], [7.614, 1.474, 21.72], [9.987, 6.744, 18.446], [3.733, 1.514, 18.054], [8.904, 10.224, 22.087], [3.673, 4.848, 18.062], [4.874, 3.215, 18.521], [8.664, 1.659, 17.808], [3.62, 4.961, 20.158], [1.214, 10.221, 22.164], [5.03, 10.22, 20.628], [7.098, 8.493, 16.697], [2.365, 1.47, 21.738], [1.784, 8.188, 17.247], [0.901, 8.474, 20.342], [8.732, 4.969, 18.049], [6.465, 10.224, 22.15], [8.905, 6.727, 22.089], [2.364, 3.058, 18.208], [8.875, 8.471, 20.135], [7.716, 10.398, 18.02], [4.611, 8.34, 16.322], [6.143, 1.474, 20.335], [0.918, 3.408, 16.883], [6.322, 10.369, 16.343], [6.405, 4.725, 12.733], [3.371, 9.862, 13.438], [0.546, 8.192, 10.515], [9.864, 8.488, 16.4], [1.081, 9.534, 11.442], [4.736, 3.192, 14.529], [0.52, 10.56, 11.049], [6.358, 8.609, 13.705], [2.392, 9.939, 14.019], [1.399, 10.032, 14.635]]}, "run_times": ["melt and quench of 2 cells with the learned potential PET-MAD, 64 runs (154 atoms): 2,190 to 4,213 s each on 4 vCPUs (AMD EPYC, Intel Xeon).", "r²SCAN relaxation, 121 runs (154 atoms): 111 to 4,008 s each on 16 vCPUs (AMD EPYC, Intel Xeon).", "HSE06 single point, 4 runs (154 atoms): 328 to 388 s each on 16 vCPUs (AMD EPYC)."]}